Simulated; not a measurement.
{"formula": "MgGaSn2", "space_group": "Cmmm", "property": "Mössbauer parameters", "of": {"nucleus": "119Sn"}, "method": {"name": "r²SCAN", "program": "dft", "known_error": "In our tests its isomer shifts missed 27 measured ones by 0.12 mm/s on average, and its splittings were typically a quarter off, and too large for tin(II)."}, "notes": ["The parameters are for atoms at rest. Velocities are for the γ ray of 23.87 keV. The splitting has the sign of eQVzz, for the excited level's tabulated quadrupole moment Q of −132 mb (Stone, IAEA, INDC(NDS)-0833, 2021).", "The isomer shift is against CaSnO₃ or SnO₂, from the density at the nucleus by a straight line that is fitted to the measured shifts of 27 sites. How well it ranks similar crystals hasn't been tested.", "Spin–orbit coupling is left out, which can move the gradients at and beside Sn. In our tests it moved some heavy elements' by next to nothing, and Bi's in Bi₂Se₃ by over half.", "The remaining notes are on the crystal's structure and ground state.", "r²SCAN puts grey tin, the reference for Sn, about 0.1 eV per atom too far below white tin, the metal (against the real difference in Mehl et al., arXiv:2010.07168). So a metal's formation energy can be about 0.1 eV too high for each Sn atom, as our fit to measured intermetallics also finds, with a wide scatter. That changes its energy above the hull only where elemental Sn is a competing phase."], "structure": {"cell": {"a": 6.534, "b": 8.477, "c": 3.337}, "sites": [["Mg", "2a", 0, 0, 0], ["Ga", "2b", 0.5, 0, 0], ["Sn", "4f", 0.25, 0.25, 0.5]], "relaxed_in": "r²SCAN", "starting_structure": "a calculated one from the Alexandria database"}, "values": {"sites": {"Sn": {"isomer_shift_mm_per_s": 2.61, "quadrupole_splitting_mm_per_s": 0.91, "Vzz_1e21_V_per_m2": -10.8, "asymmetry": 0.37, "Vzz_axis": "at 33° to its shortest bond (to Mg)"}}}, "ground_state": {"method": "r²SCAN", "program": "dft", "energy_above_hull_meV_per_atom": 172, "magnetic_order": "none"}, "notes_on_the_results": {"notes": ["By Löwdin's projections, Sn's valence shell holds 1.63 s and 2.75 p electrons, of which the p orbital along the axis of Vzz holds 1.13 electrons, and the two across it 0.81 each on average. These counts move charge from anions to cations, so they compare only between sites with like neighbours, and to about 0.03 electron. In our tests such counts followed large changes of a gradient, but not always those of about 10%. In a few test crystals an s electron was worth about +3.6 mm/s of shift, and a p electron −0.4."]}, "run_times": {"this_property": ["r²SCAN single point with electric field gradients, 2 runs (4 atoms): 12 s (10,982 k-points) and 18 s (4,056 k-points) on 16 vCPUs.", "r²SCAN single point (4 atoms, 2,200 k-points): 50 s on 4 vCPUs (Intel Xeon).", "Together these used 11 vCPU-minutes."]}}